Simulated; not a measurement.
{"formula": "K2CoBr6", "space_group": "R-3m", "property": "magnetic ground state among collinear orders", "method": {"name": "r²SCAN+U+rVV10 (U = 2.3 eV on Co)", "program": "dft", "known_error": "On oxides and halides with a U in our tests, it told rightly whether a magnet has a net moment or is an antiferromagnet in 158 of 184, missed measured ordered moments by 0.3 μB on average, and gave an order to 10 of 11 that really have none. Its competing phases and elements may have used any of our builds. Put on one zero, their energies agreed within 0.13 meV per atom in nine of ten, but about one magnetic run in fifty ended in another state."}, "notes": ["The moments are spins alone, and a site's is that within a sphere whose radius is about 0.4 of its atom's shortest bond.", "The polarisation is averaged over about 0.1 eV.", "Moments that are too large can reverse the polarisation's sign, as they do in iron.", "With a U, an order of the d orbitals can distort a crystal far more than it really does."], "caution": "Some of these results are doubtful; see the notes after them.", "structure": {"cell": {"a": 7.132, "c": 17.355}, "sites": [["K", "6c", 0, 0, 0.2495], ["Co", "3a", 0, 0, 0], ["Br", "18h", 0.1632, 0.8368, 0.0809]], "relaxed_in": "r²SCAN+U+rVV10 (U = 2.3 eV on Co)", "starting_structure": "a calculated one from the Alexandria database"}, "values": {"magnetic_order": "ferromagnetic", "kind_of_order_is_decided_in_this_method": false, "net_moment_μB_per_formula_unit": 1.03, "magnetisation_T": 0.047, "site_moments_μB": {"Co": 2.08, "Br": -0.13}, "spin_polarisation_at_fermi_level_percent": 60, "list_of_orders": [{"order": "parallel spins", "energy_meV_per_magnetic_atom": 0}, {"order": "spins opposed in half of the Co–Co pairs at 7.10 Å", "energy_meV_per_magnetic_atom": 3.7}, {"order": "spins opposed in all of the Co–Co pairs at 7.10 Å", "energy_meV_per_magnetic_atom": 28}, {"order": "spins opposed in 1/3 of the Co–Co pairs at 7.10 Å", "energy_meV_per_magnetic_atom": 35}]}, "ground_state": {"method": "r²SCAN+U+rVV10", "program": "dft", "energy_above_hull_meV_per_atom": 108}, "notes_on_the_results": {"notes": ["By their coarse meshes of k-points, the list's energies can be several meV off.", "The crystal's structure is within 0.1 Å of space group Fm-3m.", "The crystal's relaxation began in space group Fm-3m with 9 atoms in the primitive cell, and didn't keep that symmetry.", "The magnetic order is undecided, since the orders that were compared may have ended in different structures or states. The values are for the one that ends lowest.", "This is the lowest state found from eight collinear starts. The list's distances and energies, per Co, are from rougher runs with fewer k-points, on the structure relaxed from parallel spins. With the two compared states relaxed and with the full k-points, the best other state of short period (spins opposed in all of the pairs at 7.10 Å) lies 44 meV per Co higher. An order that turns over less often, as with two layers up and two down, or unevenly, as with one spin in four, lies closer to parallel spins, at +20 meV per Co with the full k-points, but isn't counted as the best other state. The list leaves out further states, from +278 up.", "The spins lie far apart for so large a coupling. So the final difference probably comes from a distortion or a state that only one of the orders reached.", "The electrons with a U may settle in several states, and this is the lowest that a search found in this cell. The orbitals with a U have less symmetry than the starting structure, and the atoms were free to follow.", "The minority spin has a gap of 1.93 eV, with the Fermi level within 0.05 eV of its lower edge.", "The crystal comes out as a metal with its U, which suits insulators: a U favours moments, and an order of charges or orbitals that would open a gap can be missed."]}}